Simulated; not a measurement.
{"formula": "Li4Pa3PuSe8", "space_group": "R-3m", "property": "electric field gradients and quadrupole couplings", "method": {"name": "r²SCAN", "program": "dft", "known_error": "In our tests on 74 crystals, none a known magnet or with a U, 83 quadrupole couplings lay typically 10% from the measured ones, but small ones can be far off, and in four salts with nearly degenerate d orbitals Fe's Mössbauer splittings were mostly 1.6 to 3 times too large."}, "notes": ["The gradients are for atoms at rest. Vzz is the tensor's principal value of largest size. A coupling is the size of eQVzz/h, for the isotope's tabulated quadrupole moment Q (Stone, IAEA, INDC(NDS)-0833, 2021). A site's number counts its element's sites in the structure's order.", "Spin–orbit coupling is left out, which can move the gradients at and beside Pa and Pu. In our tests it moved some heavy elements' by next to nothing, and Bi's in Bi₂Se₃ by over half.", "The gradients are those of the magnetic state, whose order, uneven filling of the orbitals or slight distortion can give a site a gradient or an asymmetry that the structure's symmetry forbids. Where it makes a site's atoms differ, the largest is given. An NQR line leaves out the hyperfine field of that order, which would split it.", "The remaining notes are on the crystal's structure and ground state.", "Few compounds of Pa have been made, so a missing competing phase is likelier than usual.", "A partly filled 5f shell has several states in r²SCAN, and a calculation can end in one that is up to 0.1 eV per atom above the lowest, with another gap and another ranking of the magnetic orders.", "The ground state's moments on protactinium and plutonium are the spins alone, without the orbital moments that spin–orbit coupling brings. The real moments on protactinium and plutonium, and their order, may be quite different, or they may vanish.", "r²SCAN puts the filled 5f levels of protactinium and plutonium too high and the empty ones too low, so the real gap may be much wider than r²SCAN's.", "r²SCAN can choose the wrong magnetic order, or give one to a crystal that really has none."], "caution": "Some of these results are doubtful; see the notes after them.", "values": {"sites": {"Li1": {"Vzz_1e21_V_per_m2": 0.0}, "Li2": {"Vzz_1e21_V_per_m2": 0.006, "asymmetry": 0.14, "Vzz_axis": "at 44° to its shortest bond (to Se)", "isotope": "7Li", "quadrupole_coupling_size_MHz": 0.0062, "highest_NQR_line_MHz": 0.0031}, "Pa": {"Vzz_1e21_V_per_m2": null}, "Pu": {"Vzz_1e21_V_per_m2": null}, "Se1": {"Vzz_1e21_V_per_m2": -0.44, "asymmetry": 0.0}, "Se2": {"Vzz_1e21_V_per_m2": -0.46, "asymmetry": 0.92}}}, "structure": {"cell": {"a": 8.058, "c": 20.109}, "sites": [["Li", "3a", 0, 0, 0], ["Li", "9e", 0.5, 0, 0], ["Pa", "9d", 0.5, 0, 0.5], ["Pu", "3b", 0, 0, 0.5], ["Se", "6c", 0, 0, 0.2549], ["Se", "18h", 0.1644, 0.8356, 0.0793]], "relaxed_in": "r²SCAN", "starting_structure": "a calculated one from the Alexandria database"}, "ground_state": {"method": "r²SCAN", "program": "dft", "energy_above_hull_meV_per_atom": 29, "magnetic_order": "antiferromagnetic"}, "notes_on_the_results": {"notes": ["In 10²¹ V/m², Vzz comes out as −4.61 (asymmetry 0.83) at Pa and −10.3 (asymmetry 0.00) at Pu. That isn't given as a value, since the f shell may be partly filled, and this calculation can't be relied on for which of its orbitals are filled.", "At Li1, Vzz is under 0.005 in size, and is counted as zero.", "Where the asymmetry is near 1, Vzz's sign and axis say little."]}, "run_times": {"this_property": ["r²SCAN single point with electric field gradients, 2 runs (32 atoms, spin-polarised): 3.4 min (75 k-points) and 3.9 min (196 k-points) on 16 vCPUs (Intel Xeon)."]}}